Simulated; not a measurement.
{"formula": "WCo2Ni6", "space_group": "C2/m", "property": "electric field gradients and quadrupole couplings", "method": {"name": "r²SCAN", "program": "our DFT code", "known_error": "In our tests on 74 crystals, none a known magnet or with a U, 83 quadrupole couplings lay typically 10% from the measured ones, but small ones can be far off, and in four salts with nearly degenerate d orbitals Fe's Mössbauer splittings were mostly 1.6 to 3 times too large."}, "notes": ["The gradients are for atoms at rest. Vzz is the tensor's principal value of largest size. A coupling is the size of eQVzz/h, for the isotope's tabulated quadrupole moment Q (Stone, IAEA, INDC(NDS)-0833, 2021). A site's number counts its element's sites in the structure's order.", "Spin–orbit coupling is left out, which can move the gradients at and beside W. In our tests it moved some heavy elements' by next to nothing, and Bi's in Bi₂Se₃ by over half.", "We haven't compared a gradient at W with measurement, so the known error doesn't cover it.", "The gradients are those of the magnetic state, whose order, uneven filling of the orbitals or slight distortion can give a site a gradient or an asymmetry that the structure's symmetry forbids. Where it makes a site's atoms differ, the largest is given. An NQR line leaves out the hyperfine field of that order, which would split it.", "The remaining notes are on the crystal's structure and ground state.", "r²SCAN puts the magnetic metals Cr, Fe and Co too low in energy beside many of their compounds, so one that has been made can seem unstable, most of all where that element is among its competing phases.", "r²SCAN can give a metal moments that are too large, or that the real one lacks, and can choose the wrong order."], "caution": "Some of these results are doubtful; see the notes after them.", "structure": {"cell": {"a": 10.706, "b": 3.517, "c": 5.568, "beta": 108.66}, "sites": [["W", "2a", 0, 0, 0], ["Co", "4i", 0.444, 0, 0.6588], ["Ni", "4i", 0.1124, 0, 0.6674], ["Ni", "4i", 0.2239, 0, 0.3366], ["Ni", "4i", 0.3325, 0, 0.9965]], "relaxed_in": "r²SCAN", "starting_structure": "a calculated one from the Alexandria database"}, "values": {"sites": {"W": {"Vzz_1e21_V_per_m2": -1.68, "asymmetry": 0.4}, "Co": {"Vzz_1e21_V_per_m2": -1.13, "asymmetry": 0.59, "Vzz_axis": "along its bonds to Co and Ni", "isotope": "59Co", "quadrupole_coupling_size_MHz": 11.5, "highest_NQR_line_MHz": 2.37}, "Ni1": {"Vzz_1e21_V_per_m2": -0.47, "asymmetry": 0.88, "isotope": "61Ni", "quadrupole_coupling_size_MHz": 1.84, "highest_NQR_line_MHz": 1.03}, "Ni2": {"Vzz_1e21_V_per_m2": -1.97, "asymmetry": 0.48, "isotope": "61Ni", "quadrupole_coupling_size_MHz": 7.72, "highest_NQR_line_MHz": 4.01}, "Ni3": {"Vzz_1e21_V_per_m2": -0.83, "asymmetry": 0.78, "isotope": "61Ni", "quadrupole_coupling_size_MHz": 3.26, "highest_NQR_line_MHz": 1.79}}}, "ground_state": {"method": "r²SCAN", "program": "our DFT code", "energy_above_hull_meV_per_atom": 95, "magnetic_order": "ferromagnetic"}, "notes_on_the_results": {"notes": ["By Löwdin's projections, Co's d orbitals hold 7.79 electrons, and dxy + dx²−y² − (dxz + dyz)/2 − dz² is −0.03, with z along the axis of Vzz. These counts move charge from anions to cations, so they compare only between sites with like neighbours, and to about 0.03 electron. A positive imbalance makes Vzz more positive, but uneven p orbitals, which aren't counted, often outweigh it.", "The gradient at Ni1, Ni2 and Ni3 is less sure than the known error says. In our repeats of gradients over 0.3 × 10²¹ V/m² that passed our other checks, our DFT code's and VASP's sizes differed by over a quarter at 17 of 48 sites of Ni and 12 of 44 of Ir, against 4% of all others.", "At W, Ni1, Ni2 and Ni3, a coarser mesh of k-points may change the gradient by up to a quarter, or by 0.04 × 10²¹ V/m² where it is small.", "Where the asymmetry is near 1, Vzz's sign and axis say little."]}, "run_times": {"this_property": ["Our DFT code, r²SCAN single point with electric field gradients, 2 runs (9 atoms, spin-polarised): 2.3 min (2,000 k-points) and 5.2 min (4,500 k-points) on 16 vCPUs (AMD EPYC).", "Our DFT code, r²SCAN single point (9 atoms, 900 k-points, spin-polarised): 50 s on 16 vCPUs (AMD EPYC).", "Together these used 2.2 vCPU-hours."]}}